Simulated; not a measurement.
{"formula": "KTlS3", "space_group": "Cmc2_1", "property": "effective masses", "method": {"name": "r²SCAN+rVV10 without spin–orbit coupling or phonons, as the bare bands' conductivity masses, averaged over each edge's carriers at 300 K", "program": "The DFT code and BoltzTraP2 26.3.1", "known_error": "Without spin–orbit coupling, masses in compounds of Tl, Pb, Bi, Po or At can be far off, and in our tests on two lead chalcogenides were about four times the measured ones or more."}, "notes": ["A carrier's mass is the harmonic mean over directions.", "The distance to the next band is the least at one k-point, among the states within 0.1 eV of the edge.", "Spin–orbit coupling on its heavy atoms can change the masses markedly.", "Coordinates of k are in the reciprocal axes of the conventional cell.", "The remaining notes are on the crystal's structure and ground state.", "Without spin–orbit coupling, a narrow gap in r²SCAN+rVV10 of a compound of Sb, Te, Hg or Tl can be too wide as well as too narrow.", "With spin–orbit coupling a gap in r²SCAN+rVV10 is usually too narrow, so it needn't be nearer the real one than the gap without."], "structure": {"cell": {"a": 7.192, "b": 10.03, "c": 7.211}, "sites": [["K", "4a", 0, 0.0971, 0], ["Tl", "4a", 0, 0.4261, 0.2006], ["S", "4a", 0, 0.2104, 0.5558], ["S", "8b", 0.2284, 0.167, 0.3864]], "relaxed_in": "r²SCAN+rVV10", "starting_structure": "a calculated one, made by putting other elements into a structure from the Materials Project or the Crystallography Open Database and relaxing it with the learned potential PET-OMat"}, "values": {"electron_mass_mₑ": 0.4, "electron_masses_by_direction_mₑ": {"along a": 0.23, "along c": 0.54, "along b": 0.81}, "electron_density_of_states_mass_mₑ": 0.71, "effective_density_of_conduction_states_at_300_K_per_cm3": 1.5e+19, "conduction_bottom_at": "near k = (0, 0.42, 0)", "distance_to_the_next_conduction_band_eV": 0.78, "hole_mass_mₑ": 1.0, "hole_masses_by_direction_mₑ": {"along b": 0.64, "along a": 1.1, "along c": 2.4}, "hole_density_of_states_mass_mₑ": 2.3, "effective_density_of_valence_states_at_300_K_per_cm3": 8.8e+19, "valence_top_at": "near k = (0, 0.57, 0)", "distance_to_the_next_valence_band_eV": 0.24}, "ground_state": {"method": "r²SCAN+rVV10", "program": "dft", "energy_above_hull_meV_per_atom": 17, "magnetic_order": "none"}, "run_times": {"this_property": ["r²SCAN+rVV10 single point with band energies, 2 runs (10 atoms, 48 k-points): 5 s (bands at 1 k-point) and 10 s (bands at 42 k-points) on 4 vCPUs (AMD EPYC).", "r²SCAN+rVV10 single point with band energies, 5 runs (10 atoms, 48 k-points): from 10 s (bands at 253 k-points) to 19 s (bands at 211 k-points) on 16 vCPUs, summing to 71 s.", "BoltzTraP2, band interpolation and Boltzmann transport (10 atoms, 3 bands, 718 irreducible k-points): 15 s on 4 vCPUs (AMD EPYC).", "Together these used 21 vCPU-minutes."]}}